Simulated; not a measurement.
{"formula": "Rh2S3", "space_group": "Pbcn", "property": "the band gap in the modified Becke–Johnson potential, a semilocal stand-in for a hybrid", "method": {"name": "the mBJ potential, starting from the crystal as relaxed in r²SCAN", "program": "VASP 6.6.1", "run_in": "mBJ", "in_general": "Tran and Blaha's potential (2009) is made for gaps. It is self-consistent on the ground state's structure and magnetic order, without spin–orbit coupling. In our tests against measured gaps, it erred by 0.2 eV without bias for 29 common s–p semiconductors, where r²SCAN was 0.55 too low. mBJ averaged 0.7 too low for wide-gap insulators, 0.4 for empty d shells and 1.3 for copper(I). Open d shells can be far off. VASP gives the potential and its levels, and our own scripts find the band edges.", "caveats": ["The authors of mBJ fitted its two parameters to the measured band gaps of 23 solids, and this crystal may have been among them."]}, "values": {"band_gap_in_mBJ_in_eV": 0.73, "excess_of_the_least_direct_gap_over_the_band_gap_in_mBJ_in_eV": 0}, "structure": {"cell": {"a": 8.513, "b": 6.005, "c": 6.163}, "sites": [["Rh", "8d", 0.1064, 0.2487, 0.0327], ["S", "4c", 0, 0.548, 0.25], ["S", "8d", 0.1515, 0.1092, 0.3935]], "relaxed_in": "r²SCAN", "starting_structure": "a measured one from the Crystallography Open Database"}, "notes_on_the_results": {"notes": ["Band gap in mBJ, by VASP, on the structure that r²SCAN gave: 0.73 eV, direct, at Γ.", "The potential's strength c, which follows from the cell's mean of |∇ρ|/ρ, is 1.25. Becke and Johnson's own potential has c = 1.", "Band gap in r²SCAN itself, by our DFT code in the ground state: 0.46 eV, direct, at Γ."]}, "run_times": {"this_calculation": ["VASP, mBJ ground state and band-edge search (20 atoms, 72 k-points): 10 min on 16 vCPUs (Intel Xeon)."]}}